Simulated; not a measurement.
{"formula": "Na2CoAgH6", "space_group": "P-3m1", "property": "refractive index and optical absorption", "method": {"name": "r²SCAN by independent particles, moved to HSE06's gap, without excitons, local fields, phonons or spin–orbit coupling", "program": "dft", "known_error": "In our tests on 54 crystals with direct gaps over 1.2 eV, it missed the refractive index measured below the gap by 3% on average, while Abbe numbers were about a quarter too high, and absorption near the edge was often only half the measured."}, "notes": ["The onsets share the error of HSE06's gap. In our tests on eight compounds of Cr, Fe, Co or Ni without moments, HSE06's gap was always wider than the measured one, by 0.5 to 2.3 eV, about as much as it lay above plain r²SCAN's.", "Coordinates of k are in the reciprocal axes of the conventional cell.", "The remaining notes are on the crystal's structure and ground state.", "The gap in r²SCAN is typically 20 to 30% too narrow, by our tests.", "r²SCAN puts the magnetic metals Cr, Fe and Co too low in energy beside many of their compounds, so this crystal's energy above the hull may be too high."], "caution": "Some of these results are doubtful; see the notes after them.", "structure": {"cell": {"a": 5.038, "c": 5.09}, "sites": [["Na", "2d", "1/3", "2/3", 0.1636], ["Co", "1a", 0, 0, 0], ["Ag", "1b", 0, 0, 0.5], ["H", "6i", 0.1463, 0.8537, 0.8293]], "relaxed_in": "r²SCAN", "starting_structure": "a calculated one from the Alexandria database"}, "values": {"refractive_index_at_long_wavelengths": 1.95, "electronic_permittivity": 3.8, "refractive_index_at_589_nm": 2.03, "refractive_index_at_589_nm_by_polarisation": {"across c": 1.89, "along c": 2.3}, "birefringence_at_long_wavelengths": 0.331, "birefringence_at_589_nm": 0.412, "abbe_number": 14, "onset_of_direct_absorption_at_1_per_μm_eV": 3.21, "onset_above_band_gap_eV": 0.44, "onset_of_direct_absorption_at_10_per_μm_eV": 4.09, "direct_absorption_at_589_nm_per_μm": 0, "efficiency_of_an_ideal_solar_cell_0.5_μm_thick_by_direct_absorption_percent": 2.6}, "ground_state": {"method": "r²SCAN", "program": "dft", "energy_above_hull_meV_per_atom": 32, "magnetic_order": "none"}, "notes_on_the_results": {"notes": ["Every transition is moved up by 0.90 eV, which makes the least direct gap 3.05 eV, as in HSE06. The band gap in HSE06 is 2.77 eV, and without phonons nothing is absorbed between the two.", "The transition across r²SCAN's least direct gap, at a point near k = (0, 0.48, 0.45), is weak: its Kane energy 2|p|²/m is 0.04 eV, as a mean over polarisations (0.05 across c and 0.00 along c). The first transition at that point whose mean Kane energy is 1 eV or more lies 1.08 eV higher.", "Some polarisation reaches 1 per μm at 3.15 eV, and at 3.23 eV all of them do, a spread of 0.09 eV. By axis, it is first reached at 3.15 eV across c and 3.23 eV along c.", "Up to 10 eV, the mean ε₂, smoothed by 0.1 eV, has peaks of 3.9 at 5.0 eV, 4.4 at 6.5 eV and 4.6 at 7.2 eV.", "Sunlight (AM1.5G) offers 3.4 mA/cm² above the band gap of 2.77 eV, of which a film 500 nm thick on a mirror, with no reflection at its front, absorbs 1.2 by direct transitions. With only the radiative loss of a perfect absorber with that gap, a film's efficiency would be 2.6%.", "If this gap lies between the filled and the empty d levels of Co, HSE06 may overstate it, since in pyrite it sets such levels over 1 eV farther apart than GW does (Zhang and Jiang, 2021, Front. Chem. 9, 747972). The onsets would then be too high, and the index too low."]}, "run_times": {"this_property": ["HSE06 single point with band energies (10 atoms, 5×5×5 k-mesh, bands at 6 k-points): 17 s on 16 vCPUs (Intel Xeon).", "r²SCAN single point with independent-particle optics (10 atoms, 180 k-points, 62 bands, k·p interpolation between the k-points): 24 s on 4 vCPUs (Intel Xeon).", "r²SCAN single point with independent-particle optics (10 atoms, 180 k-points, 1 k-point for the optics, 20 empty bands): 11 s on 4 vCPUs (Intel Xeon).", "Together these used 6.9 vCPU-minutes."]}}